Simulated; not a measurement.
{"formula": "La2ScZrO", "space_group": "P4/mmm", "property": "magnetic ground state among collinear orders", "method": {"name": "r²SCAN", "program": "dft", "known_error": "On metals with no moment on V to Ni or in an f shell in our tests, it told rightly whether a magnet has a net moment or is an antiferromagnet in 4 of 7, gave moments to 7 of 18 that have no magnetic order, and made weak magnets' moments several times too large. Its competing phases and elements may have used any of our builds. Put on one zero, their energies agreed within 0.13 meV per atom in nine of ten, but about one magnetic run in fifty ended in another state."}, "notes": ["The moments are spins alone, and a site's is that within a sphere whose radius is about 0.4 of its atom's shortest bond."], "caution": "Some of these results are doubtful; see the notes after them.", "values": {"magnetic_order": "antiferromagnetic", "kind_of_order_is_decided_in_this_method": true, "net_moment_μB_per_formula_unit": 0.0, "site_moments_μB": {"Zr": [0.96, -0.96]}, "list_of_orders": [{"order": "the ground state's order (spins opposed in none of the Zr–Zr pairs at 4.22 Å and all at 5.27 Å)", "energy_meV_per_magnetic_atom": -54}, {"order": "spins opposed in all of the Zr–Zr pairs at 4.22 Å and none at 5.27 Å (0.7 μB on Zr)", "energy_meV_per_magnetic_atom": -21}, {"order": "no moments", "energy_meV_per_magnetic_atom": 0}]}, "structure": {"cell": {"a": 5.333, "c": 4.192}, "sites": [["La", "2e", 0, 0.5, 0.5], ["Sc", "1a", 0, 0, 0], ["Zr", "1c", 0.5, 0.5, 0], ["O", "1b", 0, 0, 0.5]], "relaxed_in": "r²SCAN", "starting_structure": "a calculated one from the Alexandria database"}, "ground_state": {"method": "r²SCAN", "program": "dft", "energy_above_hull_meV_per_atom": 70}, "notes_on_the_results": {"notes": ["By their coarse meshes of k-points, the list's energies can be several meV off.", "Spins are parallel out to 4.19 Å, and opposed in all of the Zr–Zr pairs at 5.33 Å and in all at 6.78 Å. The spins form alternating (110) layers, 3.8 Å apart. Only some starts reach its moments, and DFT often gives such a metal moments that the real one lacks, so this one's may not be real.", "This is the lowest state found from nine collinear starts. The list's distances and energies, per Zr, are from rougher runs with fewer k-points, on the structure relaxed from parallel spins. With the two compared states relaxed and with the full k-points, this state lies 65 meV per Zr below the state without moments."]}}